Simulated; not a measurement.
{"formula": "V3Rh4Pt", "space_group": "Pmma", "property": "electric field gradients and quadrupole couplings", "method": {"name": "r²SCAN", "program": "dft", "known_error": "These runs use the DFT code's usual PAW data, as the ground state did."}, "notes": ["The gradients are for atoms at rest. Vzz is the tensor's principal value of largest size. A coupling is the size of eQVzz/h, for the isotope's tabulated quadrupole moment Q (Stone, IAEA, INDC(NDS)-0833, 2021). A site's number counts its element's sites in the structure's order.", "Spin–orbit coupling is left out, which can move the gradients at and beside Pt. In our tests it moved some heavy elements' by next to nothing, and Bi's in Bi₂Se₃ by over half.", "We haven't compared a gradient at Pt with measurement, so the known error doesn't cover it.", "The gradients are those of the magnetic state, whose order, uneven filling of the orbitals or slight distortion can give a site a gradient or an asymmetry that the structure's symmetry forbids. Where it makes a site's atoms differ, the largest is given. An NQR line leaves out the hyperfine field of that order, which would split it.", "The remaining notes are on the crystal's structure and ground state.", "r²SCAN can give a metal moments that are too large, or that the real one lacks, and can choose the wrong order."], "values": {"sites": {"V1": {"Vzz_1e21_V_per_m2": -1.83, "asymmetry": 0.73, "isotope": "51V", "quadrupole_coupling_size_MHz": 2.3, "highest_NQR_line_MHz": 0.464}, "V2": {"Vzz_1e21_V_per_m2": 0.2, "asymmetry": 0.68, "isotope": "51V", "quadrupole_coupling_size_MHz": 0.248, "highest_NQR_line_MHz": 0.051}, "V3": {"Vzz_1e21_V_per_m2": 0.62, "asymmetry": 0.65, "isotope": "51V", "quadrupole_coupling_size_MHz": 0.773, "highest_NQR_line_MHz": 0.158}, "Rh1": {"Vzz_1e21_V_per_m2": 4.86, "asymmetry": 0.25}, "Rh2": {"Vzz_1e21_V_per_m2": 3.02, "asymmetry": 0.46}, "Pt": {"Vzz_1e21_V_per_m2": -9.39, "asymmetry": 0.13, "Vzz_axis": "at 48° to its shortest bond (to Rh)"}}}, "structure": {"cell": {"a": 8.651, "b": 5.454, "c": 4.638}, "sites": [["V", "2a", 0, 0, 0], ["V", "2e", 0.25, 0, 0.3465], ["V", "2f", 0.25, 0.5, 0.3317], ["Rh", "4h", 0, 0.2453, 0.5], ["Rh", "4k", 0.25, 0.2511, 0.8439], ["Pt", "2b", 0, 0.5, 0]], "relaxed_in": "r²SCAN", "starting_structure": "a calculated one from the Alexandria database"}, "ground_state": {"method": "r²SCAN", "program": "dft", "energy_above_hull_meV_per_atom": 64, "magnetic_order": "antiferromagnetic"}, "notes_on_the_results": {"notes": ["Among the atoms of Pt, Vzz lies along 2 different directions.", "By Löwdin's projections in the DFT code, Pt's d orbitals hold 8.85 electrons, and dxy + dx²−y² − (dxz + dyz)/2 − dz² is −0.04, with z along the axis of Vzz. These counts move charge from anions to cations, so they compare only between sites with like neighbours, and to about 0.03 electron. A positive imbalance makes Vzz more positive, but uneven p orbitals, which aren't counted, often outweigh it.", "The gradient at Pt is what is left of large parts that cancel.", "At V1, V2, V3, Rh1 and Rh2, a coarser mesh of k-points may change the gradient by up to a quarter, or by 0.04 × 10²¹ V/m² where it is small."]}, "run_times": {"this_property": ["r²SCAN single point with electric field gradients (32 atoms, 240 k-points, spin-polarised): 1.9 min on 16 vCPUs (Intel Xeon).", "r²SCAN single point with electric field gradients on a coarser k-mesh as a check (32 atoms, 128 k-points, spin-polarised): 2.1 min on 16 vCPUs (Intel Xeon).", "r²SCAN single point (32 atoms, 240 k-points, spin-polarised): 4.4 min on 16 vCPUs (Intel Xeon).", "Together these used 2.2 vCPU-hours."]}}